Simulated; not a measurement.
{"capacitor": "A film of polar (Pca2₁) Hf₀.₅Zr₀.₅O₂ (001), 8 cation planes thick, at the polar bulk's lattice, between Ir(001) electrodes", "model": "It's a periodic stack at 0 K, which starts as one domain with abrupt, coherent interfaces, though the search may move their outermost anions. One slab of the electrode joins the film's top to the next image's bottom, which shorts the capacitor. The cell's area is 26.4 Å², each plane has 2 of the film's cations, and the electrodes are strained onto it. The alloy is one ordered arrangement, with the same composition in every layer, so its gap can differ from a random alloy's. Unless a change is named, the film starts stoichiometric, with each face ending in half of a plane of O, one for each outermost cation. Polarisation is counted from the cubic fluorite's, with every O kept between its two planes of cations.", "method": "Plane-wave PAW DFT in VASP 6.6.1 at 520 eV, with 6 irreducible k-points, Gaussian smearing of 0.15 eV and no spin. For each face the learned potential PET-MAD proposed structures, from a basin-hopping search of the registry and the outermost atoms' places, at one orientation of the electrode. Where it found several low ones, they were ranked by three DFT steps each, in a film of 6 cation planes whose middle was held as in the bulk. The whole stack's atoms and its third cell vector were then relaxed in r²SCAN+rVV10, with PET-MAD proposing the steps. Every other method is a single point on that structure. A barrier is the distance from the Fermi level to the film's band edge, extrapolated to its outermost cations along the straight line of the electrostatic potential at its middle's atoms, whose slope is the field. In a polar (001) fluorite that line is fitted with a tail from each face, which falls to 31% a plane, so its field is the one that the middle would have without the faces' distortions. r²SCAN+rVV10's edges are those of a crystal that repeats the film's middle, on a Γ-centred mesh and without spin–orbit coupling. Each other method's edges are those, moved by its difference from r²SCAN+rVV10 in the bulk. r²SCAN+rVV10, PBEsol, LDA and RPBE, whose gaps are too small, are each self-consistent in the whole stack, as is TASK, whose gap is wider. The values with HSE06's edges keep r²SCAN+rVV10's potential and Fermi level in the stack. The polarisation is the Berry phase of the crystal that repeats the middle, and the displacement field adds the electrons' response to the film's field, by PBEsol's optical permittivity. A layer's offset is null where it lacks a fifth or more of the bulk's anions. A contact is a pair within 1.2 times the sum of its covalent radii, and isn't a bond where anions lie between two metals.", "known_errors": "These ideal interfaces miss our marks against measured ones, which are rough, oxidised and full of defects. Our 52 barriers with HSE06's edges are a mean of 0.6 eV (28%) off, counting three that we couldn't calculate as wholly wrong, and their changes between electrodes 0.47 eV (94%), with 71% of signs right. In GaN the Fermi level always came out too near the valence band, by up to 1.2 eV. In our own tests, HSE06 in the whole stack differed from its edges alone by a mean of 0.15 eV, and by up to 0.7 (25%). An electrode twice as thick moved two stacks' barriers by up to 0.07 eV (3%), and Quantum ESPRESSO matched VASP's PBEsol barriers to a mean of 0.01 eV (under 1%). The barriers' changes on switching also miss our mark. Eight are a mean of 0.7 eV (130%) from measured ones, which is worse than guessing no change. SrRuO₃'s screening length on BaTiO₃ is 2.1 and 3.4 times two measured ones. An electrode twice as thick moved two stacks' changes by 0.05 eV (14 and 10%). Faces of nearly the same energy can have very different barriers, and the search can miss a lower one. Between HfO₂, Hf₀.₅Zr₀.₅O₂ and ZrO₂ on one electrode, beyond the usual shift between those films, 30% of the barriers differed by over 0.25 eV (14% of their mean), and the worst by 2.5 eV, which can reverse the change on switching. So such a difference may come from the face that was found, and not from the film or electrode.", "numerical_checks": "The relaxation took 5 DFT points, and left a largest force of 0.015 eV/Å. With the faces' tails fitted, r²SCAN+rVV10's voltage across the film, as the top's barrier less the bottom's, is 0.83 V, where a plain line gives 0.48. A single point with spin ended with no moment over 0.05 µB. A finer k-mesh moves PBEsol's barriers by up to 0.003 eV (0.1% of its gap), and the voltage across the film from 0.784 to 0.786 V (by 0%).", "doubts": ["The electrode is strained by up to 7.4%.", "Some of these results are doubtful; see the notes after them."], "the_film's_bulk": {"lattice": "stress-free", "atoms_in_its_cell": 12, "that_cell's_r²SCAN+rVV10_edges_A": [5.245, 5.035, 5.057], "angles_deg": [90.0, 90.0, 90.0], "gaps_eV": {"r²SCAN+rVV10": 4.59, "PBEsol": 4.03, "LDA": 3.97, "RPBE": 4.14, "TASK": 5.33, "HSE06": 5.75}, "the_polar_phase's_r²SCAN+rVV10_polarisation_across_the_film_uC_per_cm2": 54.7, "its_PBEsol_optical_permittivity": 5.22}, "the_electrodes": {"crystal": "fcc Ir", "face": "Ir(001)", "r²SCAN+rVV10_bulk_a_b_c_A": [3.847, 3.847, 3.847], "principal_strains_to_fit_the_film_percent": [-3.6, -7.4], "atomic_planes": 5, "atoms_in_its_first_plane": {"Ir": 4}}, "on_switching": {"about": "The downward state is the upward one inverted. Each polarity has its own lowest interfaces, so these include any change in their bonding or registry, which a real electrode may not follow. The effective screening length is ε₀ times the barrier's change over the displacement field's, and is negative where that bonding outweighs the imperfect screening.", "either_electrode": {"electron_barrier_with_the_polarisation_pointing_away_less_towards_it_eV": {"r²SCAN+rVV10": -0.83, "PBEsol": -0.78, "LDA": -0.78, "RPBE": -0.8, "TASK": -0.9, "the_methods_agree_in_sign": "yes", "PBEsol_on_a_finer_k-mesh": -0.79}, "r²SCAN+rVV10_effective_screening_length_A": -0.057}}, "polarised_upwards": {"outcome": "It stays polar, with 113% of the bulk's polarisation across its middle.", "between_the_outermost_cation_planes_A": 17.54, "barriers_at_the_bottom_and_top_eV": {"HSE06's edges on r²SCAN+rVV10's line-up": {"for_electrons": [2.58, 3.41], "for_holes": [3.18, 2.35]}, "r²SCAN+rVV10": {"for_electrons": [2.16, 2.99], "for_holes": [2.45, 1.62]}, "PBEsol": {"for_electrons": [1.85, 2.63], "for_holes": [2.19, 1.41]}, "LDA": {"for_electrons": [1.79, 2.57], "for_holes": [2.19, 1.42]}, "RPBE": {"for_electrons": [1.91, 2.71], "for_holes": [2.24, 1.44]}, "TASK": {"for_electrons": [2.56, 3.45], "for_holes": [2.78, 1.89]}, "PBEsol_on_a_finer_k-mesh": {"for_electrons": [1.84, 2.63], "for_holes": [2.2, 1.41]}}, "upward_field_in_the_film_MV_per_cm": {"r²SCAN+rVV10": 4.7, "PBEsol": 4.5, "LDA": 4.4, "RPBE": 4.6, "TASK": 5.1}, "r²SCAN+rVV10_in_the_middle": {"upward_polarisation_of_its_structure_at_no_field_uC_per_cm2": 61.9, "upward_displacement_field_uC_per_cm2": 64.1, "strain_across_the_film_percent": -0.4}, "r²SCAN+rVV10_cation_planes_from_the_bottom": {"height_A": [0.0, 2.51, 5.04, 7.56, 10.09, 12.6, 15.08, 17.54], "cations'_offset_above_their_layer's_anions_A": [null, 0.31, 0.32, 0.32, 0.33, 0.34, 0.35, null], "that_offset_in_the_bulk_A": [0.29, 0.29, 0.29, 0.29, 0.29, 0.29, 0.29, 0.29], "states_at_the_Fermi_level_per_eV_and_cation": [0.052, 0.0024, 0.00014, 1.4e-05, 2.4e-05, 0.00033, 0.0041, 0.068], "cations'_mean_Bader_charge_e": [2.59, 2.67, 2.67, 2.67, 2.67, 2.67, 2.67, 2.44]}, "r²SCAN+rVV10_interfaces": {"bottom": {"outermost_cations_to_the_electrode's_first_plane_A": 3.04, "that_plane's_buckling_A": 0.6, "outermost_non-metals'_heights_beyond_those_cations_A": {"O": [1.1, 1.31]}, "contacts_from_the_film_to_the_electrode": [{"pair": "O–Ir", "per_nm2": 11.4, "shortest_and_mean_A": [1.96, 2.05]}, {"pair": "Zr–Ir", "per_nm2": 7.6, "shortest_and_mean_A": [2.99, 3.19]}, {"pair": "Hf–Ir", "per_nm2": 11.4, "shortest_and_mean_A": [3.48, 3.62]}], "Bader_charge_of_the_electrode's_nearer_half_e_per_nm2": 1.28, "outermost_non-metals'_mean_Bader_charges_e": {"O": -1.11}, "search": "PET-MAD relaxed 192 structures, and DFT tried 4. In J/m² over the chosen one they had 0.13, 0.44, 0.00, 0.26 in r²SCAN+rVV10, roughly, and -0.07, -0.02, 0.00, 0.10 on PET-MAD."}, "top": {"outermost_cations_to_the_electrode's_first_plane_A": 2.35, "that_plane's_buckling_A": 0.4, "outermost_non-metals'_heights_beyond_those_cations_A": {"O": [0.11, 0.18]}, "contacts_from_the_film_to_the_electrode": [{"pair": "O–Ir", "per_nm2": 7.6, "shortest_and_mean_A": [2.06, 2.07]}, {"pair": "Zr–Ir", "per_nm2": 15.1, "shortest_and_mean_A": [2.86, 3.02]}, {"pair": "Hf–Ir", "per_nm2": 15.1, "shortest_and_mean_A": [2.92, 3.03]}], "Bader_charge_of_the_electrode's_nearer_half_e_per_nm2": -2.45, "outermost_non-metals'_mean_Bader_charges_e": {"O": -1.17}, "search": "Of 192 structures relaxed on PET-MAD, no other was distinct and low enough to try in DFT."}}, "r²SCAN+rVV10_structure": {"formula": "O32Zr8Hf8Ir20", "cell_A": [[0.002, 5.035, 0.0], [-5.245, 0.0, 0.0], [0.985, 2.084, 31.791]], "atoms_x_y_z_A": "Ir -1.08 4.97 -5.52; Ir -3.67 4.34 -5.26; Ir -0.35 2.50 -5.24; Ir -2.97 1.81 -4.90; Ir -4.96 0.70 -3.33; Ir -2.31 0.02 -3.07; Ir -4.30 3.19 -3.02; Ir -1.59 2.53 -2.73; O -1.75 4.01 -1.31; O -4.35 3.59 -1.10; Zr -2.84 2.61 -0.01; Hf -0.21 4.87 0.01; O -1.94 0.87 0.63; O -4.54 1.52 0.67; O -1.26 3.51 1.19; O -3.91 3.96 1.26; Zr -2.49 4.95 2.51; Hf -5.10 2.57 2.51; O -3.34 1.62 3.16; O -0.71 0.86 3.17; O -1.41 3.54 3.73; O -4.05 3.95 3.76; Hf -0.20 4.91 5.03; Zr -2.82 2.58 5.05; O -1.98 0.84 5.66; O -4.61 1.60 5.69; O -1.26 3.54 6.28; O -3.91 3.96 6.29; Hf -5.11 2.59 7.56; Zr -2.49 4.93 7.57; O -3.33 1.64 8.18; O -0.70 0.86 8.20; O -4.05 3.97 8.81; O -1.40 3.54 8.81; Hf -0.21 4.92 10.08; Zr -2.83 2.58 10.09; O -2.00 0.82 10.68; O -4.63 1.63 10.70; O -3.92 3.97 11.34; O -1.27 3.53 11.34; Hf -5.10 2.59 12.59; Zr -2.48 4.93 12.61; O -3.28 1.68 13.14; O -0.65 0.81 13.15; O -4.02 3.99 13.87; O -1.38 3.51 13.87; Hf -0.22 4.94 15.07; Zr -2.85 2.56 15.09; O -2.09 0.71 15.48; O -4.72 1.74 15.52; O -4.00 4.04 16.42; O -1.34 3.49 16.44; Zr -2.47 4.91 17.54; Hf -5.08 2.61 17.54; O -3.21 1.77 17.65; O -0.61 0.76 17.72; Ir -3.19 1.61 19.70; Ir -0.61 0.92 19.79; Ir -3.91 4.11 19.96; Ir -1.29 3.45 20.11; Ir -4.63 2.27 21.82; Ir -1.96 1.60 22.03; Ir -0.08 4.78 22.11; Ir -2.71 4.17 22.40; Ir -3.84 0.90 24.16; Ir -4.53 3.40 24.19; Ir -1.92 2.79 24.46; Ir -1.21 0.27 24.50"}}, "notes_on_the_results": {"doubts": ["In this stack, the bottom electrode's planes 1, 2 and 3, counted from the film, rearranged, with atoms up to 0.5 Å (rms) from its crystal's sites.", "In this stack, the top electrode's planes 1, 2 and 3, counted from the film, rearranged, with atoms up to 0.5 Å (rms) from its crystal's sites."]}, "run_times": ["r²SCAN+rVV10 relaxation of the film's bulk crystal in VASP (12 atoms): 974 s on 32 vCPUs (AMD EPYC).", "r²SCAN+rVV10, PBEsol, LDA, RPBE, TASK band edges of the film's bulk crystal in VASP (12 atoms): 110 s on 32 vCPUs (AMD EPYC).", "HSE06 band edges of the film's bulk crystal in VASP (12 atoms): 2,856 s on 32 vCPUs (AMD EPYC).", "r²SCAN+rVV10 Berry phases and PBEsol optical permittivity of the film's bulk crystal in VASP (12 atoms): 1,084 s on 32 vCPUs (AMD EPYC).", "r²SCAN+rVV10 relaxation of an electrode's bulk crystal in VASP (4 atoms): 359 s on 16 vCPUs (AMD EPYC).", "search for an interface's structure with the learned potential PET-MAD, 2 runs (44 atoms): 327 to 335 s each on 32 vCPUs (AMD EPYC).", "first relaxation of a capacitor with the learned potential PET-MAD, 5 runs (56 to 68 atoms): 16 to 21 s each on 8 vCPUs (AMD EPYC).", "r²SCAN+rVV10 relaxation of a capacitor in VASP, with steps from PET-MAD, 5 runs (56 to 68 atoms): 723 to 1,145 s each on 32 vCPUs (AMD EPYC, Intel Xeon).", "r²SCAN+rVV10 single point of a capacitor in VASP, with Bader charges by critic2 (68 atoms): 527 s on 32 vCPUs (AMD EPYC).", "PBEsol, LDA, RPBE single points of a capacitor in VASP (68 atoms): 539 s on 32 vCPUs (AMD EPYC).", "PBEsol single point of a capacitor in VASP (68 atoms): 517 s on 32 vCPUs (AMD EPYC).", "r²SCAN+rVV10 single point of a capacitor with spin in VASP (68 atoms): 1,381 s on 32 vCPUs (AMD EPYC).", "TASK single point of a capacitor in VASP (68 atoms): 349 s on 32 vCPUs (Intel Xeon).", "r²SCAN+rVV10 band edges and Berry phase of a crystal that repeats the film's middle in VASP (12 atoms): 115 s on 32 vCPUs (AMD EPYC)."]}